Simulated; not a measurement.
{"formula": "Ti(SeO3)2", "space_group": "R3", "property": "Bader charges", "method": {"name": "r²SCAN+rVV10, with Bader's analysis of the density", "program": "our DFT code", "known_error": "In our tests on over 100 crystals, our DFT code's and VASP's mean charges of an element differed by 0.01 e in the median, and by about 0.3 e at most, in perchlorates, where our DFT code's match a calculation with all the electrons."}, "notes": ["A Bader charge is not an oxidation state: in a salt it's usually smaller, and in an alloy it also counts how the atoms share the space.", "Our own script averages the atoms' charges, and gives any maximum of the density on a bond between two like atoms of a non-metal or metalloid to those atoms.", "The remaining notes are on the crystal's structure and ground state.", "The gap in r²SCAN+rVV10 is typically 20 to 30% too narrow, by our tests."], "structure": {"cell": {"a": 4.898, "c": 18.217}, "sites": [["Ti", "3a", 0, 0, 0], ["Se", "3a", 0, 0, 0.2298], ["Se", "3a", 0, 0, 0.4374], ["O", "9b", -0.0028, 0.6295, 0.6025], ["O", "9b", -0.0026, 0.3684, 0.7314]], "relaxed_in": "r²SCAN+rVV10", "starting_structure": "a calculated one from the Alexandria database"}, "values": {"mean_charges_e": {"Ti": 2.41, "Se": 2.13, "O": -1.11}, "mean_basin_volumes_Å3": {"Ti": 7.0, "Se": 15.5, "O": 14.5}}, "ground_state": {"method": "r²SCAN+rVV10", "program": "our DFT code", "energy_above_hull_meV_per_atom": 64, "magnetic_order": "none"}, "notes_on_the_results": {"notes": ["The remaining notes are on the crystal's structure and ground state.", "The crystal lies 64 meV per atom above another structure of this formula, a measured one (COD 1530271) in space group P2_1/c."]}, "run_times": {"this_property": ["Our DFT code, r²SCAN+rVV10 single point with Bader charges (9 atoms, 320 k-points): 28 s on 4 vCPUs (AMD EPYC)."]}}